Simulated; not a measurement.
{"formula": "MgCoNiGa", "space_group": "F-43m", "property": "magnetic ground state among collinear orders", "method": {"name": "r²SCAN", "program": "dft", "known_error": "On metals of V to Ni other than oxides and halides in our tests, it told rightly whether a magnet has a net moment or is an antiferromagnet in 82 of 96, made strong magnets' net moments 14% too large on average, and gave moments to 13 of 22 that have no magnetic order. Its competing phases and elements may have used any of our builds. Put on one zero, their energies agreed within 0.13 meV per atom in nine of ten, but about one magnetic run in fifty ended in another state."}, "notes": ["The moments are spins alone, and a site's is that within a sphere whose radius is about 0.4 of its atom's shortest bond.", "r²SCAN puts the magnetic metals Cr, Fe and Co too low in energy beside many of their compounds, so one that has been made can seem unstable, most of all where that element is among its competing phases.", "Plain r²SCAN's moments in the antiferromagnetic metals that we tested were about right where the measured ones are large, but 1 to 2 μB too high where those are about 2 μB or less. Plain r²SCAN also gives moments, small or large, to many metals that have no magnetic order."], "caution": "Some of these results are doubtful; see the notes after them.", "structure": {"cell": {"a": 5.863}, "sites": [["Mg", "4a", 0, 0, 0], ["Co", "4c", 0.25, 0.25, 0.25], ["Ni", "4d", 0.75, 0.75, 0.75], ["Ga", "4b", 0.5, 0.5, 0.5]], "relaxed_in": "r²SCAN", "starting_structure": "a calculated one from the Open Quantum Materials Database"}, "values": {"magnetic_order": "antiferromagnetic", "kind_of_order_is_decided_in_this_method": true, "net_moment_μB_per_formula_unit": 0.0, "site_moments_μB": {"Co": [1.3, -1.3]}, "list_of_orders": [{"order": "the ground state's order (spins opposed in 2/3 of the Co–Co pairs at 4.15 Å and none at 5.86 Å)", "energy_meV_per_magnetic_atom": -92}, {"order": "spins opposed in 2/3 of the Co–Co pairs at 4.15 Å and 1/3 at 5.86 Å", "energy_meV_per_magnetic_atom": -81}, {"order": "parallel spins", "energy_meV_per_magnetic_atom": 0}, {"order": "spins opposed in half of the Co–Co pairs at 4.15 Å and all at 5.86 Å", "energy_meV_per_magnetic_atom": 45}]}, "ground_state": {"method": "r²SCAN", "program": "dft", "energy_above_hull_meV_per_atom": 94}, "notes_on_the_results": {"notes": ["By their coarse meshes of k-points, the list's energies can be several meV off.", "Spins are opposed in 2/3 of the Co–Co pairs at 4.15 Å and in none at 5.86 Å. The spins form alternating (100) layers, 2.9 Å apart.", "This is the lowest state found from five collinear starts. The list's distances and energies, per Co, are from rougher runs with fewer k-points, on the structure relaxed from parallel spins. With the full k-points, and relaxed only where that promised a gain, this state lies 90 meV per Co below parallel spins. Relaxing this order promised next to no gain, so its structure is the one to which the parallel start relaxed. The list leaves out the state without moments, which lies at +120."]}}